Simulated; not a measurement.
{"material": "amorphous Ta₇₅Hf₁₉La₆ oxide", "family": "optical oxide films and glasses", "design": {"base": "Ta", "second": "Hf", "second_percent": 19, "third": "La", "third_percent": 6, "fourth": null, "fourth_percent": 0}, "nominal_atomic_percent": {"Hf": 5.68, "La": 1.79, "O": 70.1, "Ta": 22.42}, "method": "One cell of this glass, which learned potentials quenched from the melt and DFT then relaxed. One cell's values scatter about the glass's. Springs kept the hot anions from pairing. So fast a quench leaves more disorder than a real glass has, and the composition may really crystallise or unmix. VASP then calculated the cells in r²SCAN+rVV10 at one k-point, without spin. A cell counts as relaxed if no force is over 0.15 eV/Å. A learned potential proposes how the ions follow a strain or a field, and directions in which it slides are pinned. That can leave one cell's modulus a fifth too high. The moduli are Voigt's averages, an upper bound. Neighbours are counted within 1.32 times the cation's usual distance to its three nearest anions, and their means are over the cations. The mean bond length averages each kind of bond's median. The formation energy is from the elements' crystals and molecules, whose runs had their own cutoff and k-meshes, with no correction. The electrons' responses are plain r²SCAN's. The spectrum is of independent electrons on a finer mesh, with the empty bands raised by HSE06's shift. Tauc's line is fitted where α is 30,000 to 200,000 per cm, and no gap is given where it ends well below the cells' lowest transitions. The index is at 633 nm, from ε∞ in a finite field, with that spectrum's dispersion.", "check_against_measurements": {"summary": "Against measurements on dense films and bulk glasses of oxides and oxynitrides, this method's mean error, and its root-mean-square error in a change, were: density 1% low and 5% (45 cases); Young's modulus 18% low and 21% (29 cases); index 1% high and 3% (34 cases); dielectric constant κ 3% low and 37% (76 cases); Tauc gap 13% low and 23% (31 cases, and 1 with no value). Over amorphous materials of all sorts, they were 1% high and 2% for 50 bond lengths, and 1% high and 13% for 53 coordination numbers. No formation energy or thermal conductivity was compared.", "properties": {"density": {"bar": "met", "least_change_taken_as_resolved": "12%"}, "Young's modulus": {"bar": "missed, with an error in a change of 21% (23% among films), against a bar of 11% and 64% for predicting no change", "least_change_taken_as_resolved": "26%"}, "refractive index": {"bar": "missed, with an error in a change of 4.1% among films, against a bar of 3.5% and 19% for predicting no change", "least_change_taken_as_resolved": "7%"}, "dielectric constant κ": {"bar": "missed, with an error in a change of 37% (45% among films), against a bar of 15% and 90% for predicting no change", "least_change_taken_as_resolved": "57%"}, "Tauc gap": {"bar": "missed, with an error in a change of 23%, against a bar of 9% and 39% for predicting no change", "least_change_taken_as_resolved": "26%"}, "mean bond length": {"bar": "missed, with an error in a change of 2.7% among films, against a bar of 2% and 22% for predicting no change", "least_change_taken_as_resolved": "4%"}, "mean coordination number": {"bar": "missed, with an error in a change of 13% (15% among films), against a bar of 10% and 69% for predicting no change", "least_change_taken_as_resolved": "17%"}}}, "atoms_in_the_cell": {"Hf": 6, "La": 2, "O": 70, "Ta": 22}, "density_g_per_cm3": 7.225, "youngs_modulus_gpa": 76.392, "mean_coordination": 5.833, "mean_bond_length_angstrom": 2.044, "formation_energy_ev_per_atom": -3.184, "static_dielectric_constant": 16.794, "refractive_index": 2.007, "tauc_gap_ev": 4.898, "bulk_modulus_gpa": 61.414, "shear_modulus_gpa": 29.548, "electronic_dielectric_constant": 3.881, "hse06_gap_between_levels_at_gamma_ev": 4.909, "failures": [], "structure_from_the_learned_potential": {"cubic_cell_side_angstrom": 11.469, "positions_angstrom": {"Hf": [[10.544, 0.832, 1.605], [5.594, 5.456, 5.526], [1.738, 1.05, 3.829], [3.807, 8.385, 5.129], [6.261, 9.921, 10.024], [10.59, 1.434, 5.398]], "La": [[4.741, 3.824, 9.96], [4.537, 3.246, 2.584]], "O": [[7.797, 7.232, 6.076], [0.484, 5.512, 3.572], [7.256, 4.278, 5.992], [7.808, 8.843, 4.014], [0.119, 9.159, 8.318], [8.449, 8.39, 1.379], [5.975, 9.094, 0.439], [1.87, 8.879, 5.898], [8.47, 5.03, 8.147], [0.401, 4.431, 7.732], [3.079, 3.767, 7.902], [3.679, 1.579, 4.377], [6.075, 2.768, 0.533], [9.232, 0.224, 4.361], [2.676, 7.593, 3.704], [1.497, 1.97, 5.672], [10.744, 3.168, 1.244], [8.735, 1.229, 0.948], [0.61, 3.321, 10.318], [5.585, 5.808, 10.937], [6.145, 0.364, 4.717], [1.309, 6.712, 9.037], [3.653, 5.966, 9.065], [4.003, 10.504, 5.499], [2.033, 4.535, 5.794], [5.95, 5.995, 7.557], [4.31, 8.876, 7.302], [10.321, 0.192, 7.126], [3.394, 5.13, 2.81], [9.431, 7.643, 8.35], [5.109, 9.471, 3.394], [9.993, 6.143, 5.423], [4.005, 1.362, 7.116], [7.201, 2.227, 3.037], [8.116, 10.234, 9.248], [8.627, 2.366, 5.663], [5.889, 7.147, 1.961], [9.538, 2.817, 8.601], [2.716, 10.962, 3.11], [11.203, 1.471, 3.401], [6.66, 7.98, 8.841], [0.524, 11.259, 5.179], [0.858, 6.555, 6.556], [2.044, 10.904, 7.685], [10.408, 9.047, 5.911], [4.566, 8.334, 10.048], [7.797, 10.202, 6.266], [6.424, 4.711, 3.739], [10.467, 5.755, 9.859], [10.148, 7.882, 3.323], [6.485, 0.095, 11.131], [7.645, 1.168, 7.758], [3.214, 7.029, 0.844], [6.376, 3.258, 8.443], [2.064, 2.537, 2.467], [7.26, 10.775, 2.415], [9.299, 4.313, 3.311], [10.885, 3.44, 5.49], [10.605, 10.27, 1.647], [10.784, 8.356, 10.951], [3.174, 3.159, 0.118], [5.011, 10.886, 8.854], [5.094, 0.793, 2.11], [3.6, 6.595, 6.649], [4.443, 3.845, 5.287], [5.354, 7.236, 4.845], [1.104, 4.907, 1.234], [0.746, 7.718, 1.723], [10.01, 6.216, 1.179], [0.726, 1.159, 0.58]], "Ta": [[3.849, 10.973, 7.366], [7.861, 6.776, 7.851], [7.643, 10.828, 4.357], [4.946, 7.298, 0.275], [10.509, 8.384, 1.421], [2.161, 6.427, 2.366], [10.737, 4.852, 2.078], [1.407, 2.96, 0.677], [11.128, 7.61, 9.303], [10.836, 4.078, 9.197], [8.588, 11.109, 7.677], [7.923, 3.171, 7.515], [9.376, 7.863, 4.981], [2.194, 5.623, 7.642], [4.514, 11.281, 3.615], [6.846, 1.189, 1.118], [3.119, 2.838, 6.186], [6.866, 8.766, 2.204], [0.621, 9.939, 6.585], [4.749, 7.342, 8.341], [0.186, 5.126, 5.454], [7.845, 3.522, 4.168]]}}, "structure_relaxed_by_dft": {"cubic_cell_side_angstrom": 11.402, "positions_angstrom": {"Hf": [[10.493, 0.87, 1.539], [5.627, 5.438, 5.489], [1.728, 1.066, 3.753], [3.77, 8.37, 5.131], [6.254, 9.845, 9.956], [10.592, 1.411, 5.38]], "La": [[4.747, 3.793, 9.84], [4.524, 3.27, 2.548]], "O": [[7.652, 7.035, 6.01], [0.486, 5.496, 3.549], [7.254, 4.203, 5.979], [7.715, 8.763, 3.993], [0.031, 9.172, 8.31], [8.378, 8.353, 1.384], [5.924, 9.035, 0.439], [1.884, 8.832, 5.949], [8.539, 4.869, 8.129], [0.308, 4.491, 7.681], [3.012, 3.769, 7.884], [3.657, 1.61, 4.357], [6.046, 2.775, 0.49], [9.234, 0.136, 4.393], [2.646, 7.605, 3.69], [1.453, 1.979, 5.602], [10.673, 3.14, 1.254], [8.697, 1.227, 0.833], [0.494, 3.402, 10.244], [5.58, 5.8, 10.805], [6.133, 0.394, 4.752], [1.257, 6.715, 9.022], [3.593, 5.959, 9.055], [3.961, 10.488, 5.472], [2.01, 4.527, 5.771], [5.898, 5.839, 7.577], [4.326, 8.848, 7.263], [10.376, 0.15, 7.092], [3.371, 5.129, 2.814], [9.361, 7.569, 8.184], [5.101, 9.443, 3.39], [9.904, 6.135, 5.432], [3.961, 1.392, 7.097], [7.245, 2.198, 2.978], [8.137, 10.099, 9.232], [8.601, 2.288, 5.591], [5.815, 7.081, 1.943], [9.507, 2.657, 8.536], [2.728, 10.922, 3.049], [11.122, 1.465, 3.364], [6.648, 7.872, 8.773], [0.589, 11.177, 5.112], [0.853, 6.567, 6.507], [2.033, 10.864, 7.724], [10.372, 9.014, 5.904], [4.548, 8.33, 9.965], [7.81, 9.973, 6.222], [6.41, 4.677, 3.715], [10.305, 5.792, 9.849], [10.065, 7.878, 3.366], [6.447, 0.07, 11.068], [7.685, 0.985, 7.614], [3.158, 7.002, 0.807], [6.377, 3.072, 8.391], [2.064, 2.554, 2.403], [7.225, 10.725, 2.413], [9.281, 4.336, 3.319], [10.803, 3.426, 5.493], [10.533, 10.246, 1.661], [10.641, 8.377, 10.905], [3.149, 3.166, 0.019], [5.039, 10.851, 8.795], [5.083, 0.839, 2.108], [3.571, 6.579, 6.651], [4.446, 3.846, 5.299], [5.302, 7.207, 4.817], [1.108, 4.904, 1.202], [0.704, 7.668, 1.723], [9.9, 6.212, 1.173], [0.738, 1.159, 0.503]], "Ta": [[3.832, 10.927, 7.351], [7.813, 6.612, 7.798], [7.605, 10.754, 4.358], [4.9, 7.262, 0.246], [10.399, 8.367, 1.441], [2.133, 6.431, 2.357], [10.679, 4.856, 2.046], [1.389, 2.976, 0.601], [10.997, 7.597, 9.27], [10.625, 4.112, 9.112], [8.663, 10.875, 7.624], [7.918, 3.002, 7.446], [9.268, 7.855, 5.01], [2.147, 5.62, 7.637], [4.504, 11.259, 3.618], [6.822, 1.196, 1.093], [3.081, 2.848, 6.14], [6.777, 8.707, 2.213], [0.624, 9.929, 6.59], [4.729, 7.286, 8.298], [0.155, 5.126, 5.436], [7.85, 3.489, 4.147]]}}, "run_times": ["melt and quench on the learned potential PET-MAD-S 1.6, 3 runs (100 atoms): 4,343 to 5,926 s each on 4 vCPUs (Intel Xeon).", "r²SCAN+rVV10 relaxation in VASP, 6 runs (97 to 101 atoms): 353 to 2,217 s each on 16 vCPUs (AMD EPYC, Intel Xeon).", "r²SCAN response to a field in VASP, 4 runs (97 to 101 atoms): 1,477 to 5,125 s each on 16 vCPUs (AMD EPYC, Intel Xeon).", "r²SCAN+rVV10 force constants in VASP, 4 runs (97 to 101 atoms): 710 to 1,078 s each on 16 vCPUs (AMD EPYC, Intel Xeon).", "r²SCAN+rVV10 elastic constants in VASP, 6 runs (97 to 101 atoms): 1,022 to 1,942 s each on 16 vCPUs (AMD EPYC, Intel Xeon).", "HSE06 levels in VASP, 4 runs (97 to 101 atoms): 298 to 445 s each on 16 vCPUs (AMD EPYC, Intel Xeon).", "r²SCAN optical spectrum in VASP, 4 runs (97 to 101 atoms): 694 to 998 s each on 16 vCPUs (AMD EPYC, Intel Xeon).", "melt and quench on the learned potential PET-MAD-S 1.6 (with VASP's single points, to correct its pressure), 3 runs (97 to 101 atoms): 6,928 to 8,053 s each on 4 vCPUs (AMD EPYC)."]}